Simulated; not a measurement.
{"formula": "Sc2AgAu3", "space_group": "P4mm", "property": "optical response and colour of a metal", "method": {"name": "r²SCAN", "program": "dft", "known_error": "In our tests on 21 metals, its reflectance near 633 nm missed the measured one by 4 percentage points in the median, but by 19 to 28 in copper, TiN and AuAl₂, and in an earlier test by 38 in VN."}, "notes": ["The spectrum is that of independent particles, without local fields or spin–orbit coupling. The free electrons' damping isn't calculated, but taken as 0.1 eV. The transitions between bands are smeared by 0.1 eV, and their lifetimes, which would smooth peaks and dips, are left out.", "A reflectance is a flat surface's at normal incidence, and the colour is that of its mirror reflection in daylight. They and ε are means over polarisations. The film is free-standing and has that mean ε, and the sunlight is AM1.5G. The sphere is far smaller than the wavelength, and a value for a range is a mean over photon energy.", "r²SCAN puts the filled d bands of Au too high, so any transitions from them begin too low, in a true metal by some tenths of an eV.", "The lowest plasmon is taken as the first energy at which ε₁ rises through zero with an ε₂ under 2, or under 5 if that zero is sharp. The strongest peak of energy loss can lie far higher. Over 8 eV ε₁ often grazes zero, so the plasmon can be many eV wide, and another zero could have counted. Its energy hasn't been tested against measurement."], "values": {"unscreened_plasma_energy_of_free_electrons_eV": 4.25, "least_unscreened_plasma_energy_over_polarisations_eV": 3.47, "polarisation_of_plasmon_and_onset": "across c", "lowest_plasmon_eV": 11.29, "interband_onset_eV": null, "reflectance_percent": {"450 nm": 48, "550 nm": 51, "633 nm": 48, "650 nm": 47}, "permittivity_at_633_nm": {"ε1": 9.7, "ε2": 20}, "interband_ε2": {"0.5 eV": 12, "0.75 eV": 8.1, "1 eV": 9.0, "1.25 eV": 13, "1.5 eV": 16, "2 eV": 20, "3 eV": 9.0, "5 eV": 9.0}, "colour_CIELAB": {"L*": 77, "a*": -4, "b*": 3, "C*": 5}, "sunlight_absorbed_by_an_opaque_piece_percent": 51, "daylight_through_a_10_nm_film_percent": 22, "width_of_hyperbolic_range_eV": 0.0, "absorption_of_a_small_sphere_in_water_um2_per_um3": {"400 to 700 nm": 17, "700 to 1350 nm": 6.5}, "mean_interband_ε2_from_800_to_2500_nm": 11}, "structure": {"cell": {"a": 3.542, "c": 8.785}, "sites": [["Sc", "1a", 0, 0, 0], ["Sc", "1b", 0.5, 0.5, 0.4907], ["Ag", "1a", 0, 0, 0.6667], ["Au", "1a", 0, 0, 0.3397], ["Au", "1b", 0.5, 0.5, 0.1588], ["Au", "1b", 0.5, 0.5, 0.8309]], "relaxed_in": "r²SCAN", "starting_structure": "a calculated one from the Open Quantum Materials Database"}, "ground_state": {"method": "r²SCAN", "program": "dft", "energy_above_hull_meV_per_atom": 0, "magnetic_order": "none"}, "notes_on_the_results": {"notes": ["The free electrons' plasma energy is 4.25 eV (4.6 across c and 3.5 along c). The plasmon is given for light polarised across c, where the crystal conducts best. That polarisation's ε₁ first rises through zero at 1.00 eV, but with an ε₂ of 9.7 that is too damped to count as a plasmon. The lowest zero that is sharp, or has little loss, is the plasmon at 11.29 eV.", "Up to 8 eV, the mean ε₂ of the transitions between bands has local peaks of 20 at 2.2 eV, 11 at 4.6 eV and 14 at 5.6 eV. For light polarised across c, the ε₂ of the transitions between bands is already over 1 at 0.3 eV, the lowest energy that is looked at, so no onset is given. A clear window, in which it stays under 1 just above the plasmon, is looked for only where the plasmon lies under 5 eV.", "Between 0.5 and 5 eV, a small sphere of it in water absorbs with its most prominent peak at 4.98 eV, where its cross-section for each volume is 49 μm² per μm³ and ε is 0.74 + 8.3i for the polarisation that absorbs most. The sphere's plasmon needs ε₁ near −3.5 and a small ε₂.", "From 2.74 eV to 3.09 eV, ε₁ is negative for one polarisation and positive for another, and that is the widest of several such stretches. But to count as hyperbolic it has to be larger in size than ε₂ in both, and no such range is 0.05 eV wide. Within that stretch it comes nearest at 2.98 eV, where ε is 3.4 + 11i across c and −2.1 + 6.2i along c."]}, "run_times": {"this_property": ["r²SCAN single point with independent-particle optics (6 atoms, 576 k-points, 93 bands, k·p interpolation between the k-points): 62 s on 4 vCPUs (AMD EPYC)."]}}